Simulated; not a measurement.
{"formula": "SnGe2Te2Se", "space_group": "Cmc2_1", "property": "Mössbauer parameters", "of": {"nucleus": "119Sn"}, "method": {"name": "r²SCAN+rVV10", "program": "dft", "known_error": "In our tests its isomer shifts missed 27 measured ones by 0.12 mm/s on average, and its splittings were typically a quarter off, and too large for tin(II)."}, "notes": ["The parameters are for atoms at rest. Velocities are for the γ ray of 23.87 keV. The splitting has the sign of eQVzz, for the excited level's tabulated quadrupole moment Q of −132 mb (Stone, IAEA, INDC(NDS)-0833, 2021).", "The isomer shift is against CaSnO₃ or SnO₂, from the density at the nucleus by a straight line that is fitted to the measured shifts of 27 sites. How well it ranks similar crystals hasn't been tested.", "Spin–orbit coupling is left out, which can move the gradients at and beside Sn and Te. In our tests it moved some heavy elements' by next to nothing, and Bi's in Bi₂Se₃ by over half.", "Where the asymmetry is near 1, the signs and Vzz's axis say little."], "caution": "The crystal's structure or ground state is in some doubt; see the notes after the results.", "structure": {"cell": {"a": 11.629, "b": 11.333, "c": 6.115}, "sites": [["Sn", "4a", 0, 0.1656, 0], ["Ge", "8b", 0.1623, 0.3202, 0.4842], ["Te", "8b", 0.1735, 0.3507, 0.9551], ["Se", "4a", 0, 0.1726, 0.466]], "relaxed_in": "r²SCAN+rVV10", "starting_structure": "a calculated one from the Alexandria database"}, "values": {"sites": {"Sn": {"isomer_shift_mm_per_s": 3.31, "quadrupole_splitting_mm_per_s": 1.07, "Vzz_1e21_V_per_m2": -11.5, "asymmetry": 0.9, "Vzz_axis": "at 80° to its shortest bond (to Se)"}}}, "ground_state": {"method": "r²SCAN+rVV10", "program": "dft", "energy_above_hull_meV_per_atom": 147, "magnetic_order": "none"}, "notes_on_the_results": {"notes": ["By Löwdin's projections, Sn's valence shell holds 1.86 s and 1.88 p electrons, of which the p orbital along the axis of Vzz holds 0.75 electrons, and the two across it 0.57 each on average. These counts move charge from anions to cations, so they compare only between sites with like neighbours, and to about 0.03 electron. In our tests an imbalance of under 0.2 electron followed the gradient poorly. In a few test crystals an s electron was worth about +3.6 mm/s of shift, and a p electron −0.4.", "The remaining notes are on the crystal's structure and ground state.", "In r²SCAN+rVV10, a gap as narrow as this crystal's is often half the real one, or less."]}, "run_times": {"this_property": ["r²SCAN+rVV10 single point with electric field gradients (12 atoms, 96 k-points): 47 s on 4 vCPUs (AMD EPYC).", "r²SCAN+rVV10 single point (12 atoms, 96 k-points): 67 s on 4 vCPUs (AMD EPYC).", "Together these used 7.6 vCPU-minutes."]}}